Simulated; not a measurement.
{"material": "amorphous Si₄₄Ge₁₆Se₂₆Te₁₄", "family": "selector and phase-change alloys", "design": {"base": "Si", "second": "Ge", "second_percent": 16, "third": "Se", "third_percent": 26, "fourth": "Te", "fourth_percent": 14}, "nominal_atomic_percent": {"Ge": 16.0, "Se": 26.0, "Si": 44.0, "Te": 14.0}, "method": "A learned potential (a NEP) cooled 6 melts of about 100 atoms (starting temperature 1200 K) at 0.7 K/ps, under 0.3 GPa, and another, PET-MAD, annealed them. r²SCAN+rVV10 then relaxed each glass's atoms and volume at 0 K. The melts were cooled under a load, which was chosen to bring six trial glasses near their measured densities. So fast a quench leaves more disorder than a real glass has, and the composition may really crystallise or unmix. VASP then calculated the cells in r²SCAN+rVV10 at one k-point, without spin. A cell counts as relaxed if no force is over 0.15 eV/Å. A learned potential proposes how the ions follow a strain or a field, and directions in which it slides are pinned. That can leave one cell's modulus a fifth too high. The moduli are Voigt's averages, an upper bound. Neighbours are counted within 0.4 Å of the sum of their covalent radii but not across four-membered rings, and their means are over the atoms. The mean bond length averages each kind of bond's median. The formation energy is from the elements' crystals and molecules, whose runs had their own cutoff and k-meshes, with no correction. The electrons' responses are plain r²SCAN's. The spectrum is of independent electrons on a finer mesh, with the empty bands raised by HSE06's shift. Tauc's line is fitted where α is 100,000 to 400,000 per cm. The index is at 1550 nm, from that spectrum alone. The index leaves out the defects' absorption, below the Tauc gap or under 0.25 eV in r²SCAN. A nearly gapless cell's index can be a fifth from the others'.", "check_against_measurements": {"summary": "Against measurements on chalcogenide films and glasses, this method's mean error, and its root-mean-square error in a change, were: density 3% low and 4% (32 cases, and 1 with no value); Young's modulus 14% low and 20% (32 cases); index 7% high and 11% (18 cases); dielectric constant κ 4% high and 24% (8 cases, and 2 with no value); Tauc gap 22% low and 29% (27 cases). Over amorphous materials of all sorts, they were 1% high and 2% for 50 bond lengths, and 1% high and 13% for 53 coordination numbers. Between like materials the Tauc gap did no better than predicting no change. There were too few cases to judge dielectric constant κ. No formation energy or thermal conductivity was compared.", "properties": {"density": {"bar": "met", "least_change_taken_as_resolved": "10%"}, "Young's modulus": {"bar": "missed, with an error in a change of 20%, against a bar of 13% and 44% for predicting no change", "least_change_taken_as_resolved": "22%"}, "refractive index": {"bar": "missed, with an error in a change of 11%, against a bar of 3.5% and 22% for predicting no change", "least_change_taken_as_resolved": "13%"}, "mean bond length": {"bar": "missed, with an error in a change of 2.7% among films, against a bar of 2% and 22% for predicting no change", "least_change_taken_as_resolved": "4%"}, "mean coordination number": {"bar": "missed, with an error in a change of 13% (15% among films), against a bar of 10% and 69% for predicting no change", "least_change_taken_as_resolved": "17%"}}, "failed": {"Tauc gap, between like materials": "an error in a change of 29%, against a bar of 9% and 24% for predicting no change"}}, "density_g_per_cm3": {"mean": 3.902, "standard_error": 0.012, "cells": 6}, "youngs_modulus_gpa": null, "refractive_index": null, "static_dielectric_constant": {"mean": 12.915, "standard_error": 0.359, "cells": 2}, "tauc_gap_ev": {"mean": 0.951, "standard_error": 0.129, "cells": 4}, "mean_coordination": {"mean": 3.207, "standard_error": 0.004, "cells": 6}, "mean_bond_length_angstrom": {"mean": 2.413, "standard_error": 0.003, "cells": 6}, "formation_energy_ev_per_atom": {"mean": -0.041, "standard_error": 0.007, "cells": 6}, "reuss_lower_bound_on_youngs_modulus_gpa": null, "neighbours": {"Ge": {"Ge": {"number": 0.75, "median_distance_angstrom": 2.524}, "Se": {"number": 0.812, "median_distance_angstrom": 2.466}, "Si": {"number": 1.573, "median_distance_angstrom": 2.415}, "Te": {"number": 0.604, "median_distance_angstrom": 2.676}}, "Se": {"Ge": {"number": 0.5, "median_distance_angstrom": 2.466}, "Si": {"number": 1.59, "median_distance_angstrom": 2.304}}, "Si": {"Ge": {"number": 0.572, "median_distance_angstrom": 2.415}, "Se": {"number": 0.939, "median_distance_angstrom": 2.304}, "Si": {"number": 2.015, "median_distance_angstrom": 2.365}, "Te": {"number": 0.47, "median_distance_angstrom": 2.543}}, "Te": {"Ge": {"number": 0.69, "median_distance_angstrom": 2.676}, "Si": {"number": 1.476, "median_distance_angstrom": 2.543}}}, "spectrum": {"note": "Near and below the gap it includes the defect states that so fast a quench leaves. There one cell's transition can dominate, and so coarse a mesh can exaggerate it. Points that those lowest transitions dominate are left out.", "photon_energy_ev": [1.0, 1.5, 2.0, 2.5, 3.0, 3.5, 4.0], "epsilon_2": [2.949, 3.335, 4.524, 6.055, 7.965, 9.949, 11.656]}, "each_cells_hse06_gap_between_levels_at_gamma_ev": [0.677, 0.588, 0.832, 0.748], "hse06_shift_of_the_spectrum_ev": 0.366, "each_cells_refractive_index": [null, 3.397, 3.285, 3.356], "notes_on_the_results": {"why_null": "Values of refractive_index and each_cells_refractive_index that aren't known to be sound are left out. Values of youngs_modulus_gpa and reuss_lower_bound_on_youngs_modulus_gpa that aren't known to be sound are left out.", "remarks": ["Cell 1 gave no response to a field. Its gap in r²SCAN is under 0.25 eV on the spectrum's finer mesh, which is too narrow for a finite field, and its response is left out.", "Cell 4 gave no response to a field. Its gap in r²SCAN is under 0.25 eV on the spectrum's finer mesh, which is too narrow for a finite field, and its response is left out.", "HSE06's highest filled and lowest empty levels at Γ may be a defect's.", "HSE06's shift is how much further apart it puts the six levels on each side of the gap, on average, than r²SCAN does.", "Tauc's line is fitted to the cells' mean r²SCAN spectrum of independent electrons, raised by HSE06's shift, where α is 100,000 to 400,000 cm⁻¹.", "The cells that have a spectrum have a mean density of 3.894 g/cm³."]}, "run_times": ["melt and quench on a learned NEP in LAMMPS, and an anneal on PET-MAD-S 1.6, 6 runs (100 atoms): 1,273 to 1,711 s each on 4 vCPUs (AMD EPYC).", "r²SCAN+rVV10 relaxation in VASP, 6 runs (100 atoms): 334 to 1,014 s each on 16 vCPUs (AMD EPYC, Intel Xeon).", "r²SCAN response to a field in VASP, 4 runs (100 atoms): 1,322 to 2,443 s each on 16 vCPUs (AMD EPYC, Intel Xeon).", "r²SCAN+rVV10 force constants in VASP, 4 runs (100 atoms): 430 to 487 s each on 16 vCPUs (AMD EPYC, Intel Xeon).", "r²SCAN+rVV10 elastic constants in VASP, 6 runs (100 atoms): 536 to 1,418 s each on 16 vCPUs (AMD EPYC, Intel Xeon).", "HSE06 levels in VASP, 4 runs (100 atoms): 95 to 155 s each on 16 vCPUs (AMD EPYC).", "r²SCAN optical spectrum in VASP, 4 runs (100 atoms): 508 to 577 s each on 16 vCPUs (AMD EPYC)."]}